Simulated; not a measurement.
{"formula": "LiNbFeSn", "space_group": "F-43m", "property": "band gap", "method": {"name": "HSE06, without phonons or spin–orbit coupling, but for the values that name the coupling", "program": "dft", "known_error": "In our tests on eight compounds of Cr, Fe, Co or Ni without moments, HSE06's gap was always wider than the measured one, by 0.5 to 2.3 eV, about as much as it lay above plain r²SCAN's."}, "notes": ["The change that spin–orbit coupling makes to the gap is from HSE06 made self-consistent with it.", "The remaining notes are on the crystal's structure and ground state.", "r²SCAN puts the magnetic metals Cr, Fe and Co too low in energy beside many of their compounds, so one that has been made can seem unstable, most of all where that element is among its competing phases."], "values": {"band_gap_eV": 1.17, "gap_type": "indirect", "valence_top_at": "L", "conduction_bottom_at": "X", "least_direct_gap_eV": 1.77, "least_direct_gap_at": "W", "band_gap_with_spin_orbit_eV": 1.16, "least_direct_gap_with_spin_orbit_eV": 1.64}, "structure": {"cell": {"a": 6.119}, "sites": [["Li", "4a", 0, 0, 0], ["Nb", "4c", 0.25, 0.25, 0.25], ["Fe", "4b", 0.5, 0.5, 0.5], ["Sn", "4d", 0.75, 0.75, 0.75]], "relaxed_in": "r²SCAN", "starting_structure": "a calculated one from the Open Quantum Materials Database"}, "ground_state": {"method": "r²SCAN", "program": "dft", "energy_above_hull_meV_per_atom": 127, "band_gap_eV": 0.82, "band_gap_with_spin_orbit_eV": 0.82, "magnetic_order": "none"}, "run_times": {"this_property": ["HSE06 single point with band energies (4 atoms, 7×7×7 k-mesh, bands at 6 k-points): 13 s on 16 vCPUs (Intel Xeon).", "HSE06 single point (4 atoms, 4×4×4 k-mesh): 4 s on 16 vCPUs (Intel Xeon).", "HSE06+SOC single point (4 atoms, 4×4×4 k-mesh): 18 s on 16 vCPUs (Intel Xeon).", "Together these used 9.3 vCPU-minutes."]}}